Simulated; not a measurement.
{"formula": "Sr2Pd6As3", "space_group": "P-62m", "property": "relaxed structure and formation energy", "method": {"name": "r²SCAN", "program": "dft", "known_error": "On compounds other than oxides and halides in our tests, it missed measured formation enthalpies by 0.06 eV per atom and volumes by 1.6% on average. Its competing phases and elements may have used any of our builds. Put on one zero, their energies agreed within 0.13 meV per atom in nine of ten, but about one magnetic run in fifty ended in another state."}, "notes": ["A learned potential took the relaxation's first steps, and DFT finished it. No distortion of lower symmetry was looked for, except any that an order of spins or orbitals brings, so the crystal may be unstable against one.", "The hull is built from a list of measured and predicted phases of these elements, in the same method. Most of those were relaxed by a learned potential and then loosely by DFT, which in a few left the potential's cell as it was.", "In our tests the cohesive energies of 22 transition metals missed by 0.4 eV per atom on average, and a compound carries its elements' errors in proportion.", "The states at the Fermi level are averaged over about 0.1 eV.", "A label such as Pd1 counts that element's sites, in the structure's order.", "The formation energy is relative to fcc Sr (ferromagnetic in r²SCAN, unlike the real metal; the moments lower that metal by about 8 meV per Sr atom), fcc Pd (ferromagnetic in r²SCAN, unlike the real metal; the moments lower that metal by about 10 meV per Pd atom) and black As (not its usual form).", "Our list of phases has no other structure of this formula, so none was compared."], "values": {"formation_energy_eV_per_atom": -0.762, "energy_above_hull_meV_per_atom": 11, "cohesive_energy_eV_per_atom": 4.11, "band_gap_eV": 0.0, "states_at_fermi_level_per_eV_per_atom": 0.23, "unenhanced_sommerfeld_coefficient_mJ_per_K2_per_mol_of_atoms": 0.54, "density_g_per_cm3": 8.06, "volume_Å3_per_atom": 19.44, "magnetic_order": "none", "dimensions_of_bonding": 3, "is_polar": false, "nearest_neighbours_Å": {"Pd–As": 2.5, "Sr–Pd": 3.07}, "neighbours": {"Sr": "9 Pd (3 at 3.07 and 6 at 3.45 Å) and 6 As at 3.25 Å [SrAs₆ trigonal prism]", "Pd1": "2 As at 2.50 Å, 6 Pd (2 at 2.70 and 4 at 2.95 Å) and 2 Sr at 3.07 Å", "Pd2": "3 As (2 at 2.51 and 1 at 2.56 Å), 4 Pd at 2.95 Å and 4 Sr at 3.45 Å [distorted PdAs₃ trigonal plane]", "As": "5 Pd (2 at 2.50, 2 at 2.51 and 1 at 2.56 Å) and 4 Sr at 3.25 Å"}, "lowest_mixture_of_other_formulas": [{"formula": "SrPd3As2", "space_group": "C2/m", "share_of_atoms": 0.545, "formation_energy_eV_per_atom": -0.784, "structure_is_from": "Alexandria"}, {"formula": "SrPd3As", "space_group": "I4_1md", "share_of_atoms": 0.455, "formation_energy_eV_per_atom": -0.761, "structure_is_by_analogy": true}], "energy_above_that_mixture_meV_per_atom": 11}, "structure": {"cell": {"a": 7.489, "c": 4.403}, "sites": [["Sr", "2c", "1/3", "2/3", 0], ["Pd", "3f", 0.2083, 0, 0], ["Pd", "3g", 0.7064, 0, 0.5], ["As", "3g", 0.3653, 0, 0.5]], "relaxed_in": "r²SCAN", "before_relaxation": {"source": "a calculated one from the Alexandria database", "space_group": "P-62m", "cell": {"a": 7.555, "c": 4.435}, "sites": [["Sr", "2c", "1/3", "2/3", 0], ["Pd", "3f", 0.2089, 0, 0], ["Pd", "3g", 0.7052, 0, 0.5], ["As", "3g", 0.3653, 0, 0.5]]}}, "notes_on_the_results": {"notes": ["Through its 6 As, Sr shares faces with 2 Sr, edges with 3 Sr and 9 Pd, and corners with 6 Sr (Sr–As–Sr 144°) and 12 Pd. Through its 2 As, Pd1 shares edges with 2 Sr, and corners with 4 Sr and 8 Pd (Pd–As–Pd 72 to 124°). Through its 3 As, Pd2 shares edges with 4 Sr, and corners with 4 Sr and 12 Pd (Pd–As–Pd 72 to 131°).", "The relaxed crystal is itself among the listed phases, one from Alexandria.", "No lower state came from starting with parallel spins."]}, "run_times": {"relaxation_and_ground_state": ["The learned potential PET-MAD, first guess at the structure, which DFT may not use (11 atoms): 10 s on 4 vCPUs (AMD EPYC).", "r²SCAN single point, 5 runs (11 atoms): from 12 s (200 k-points, light settings) to 21 s (54 k-points, spin-polarised) on 4 vCPUs (AMD EPYC), summing to 86 s.", "r²SCAN relaxation (11 atoms, 225 k-points, 5 steps): 10 s on 16 vCPUs (AMD EPYC).", "r²SCAN single point with band energies (11 atoms, 243 k-points, bands at 116 k-points): 16 s on 16 vCPUs (AMD EPYC).", "Together these used 13 vCPU-minutes."]}}